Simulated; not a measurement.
{"formula": "La2IrSi", "space_group": "P2_1/m", "property": "optical response and colour of a metal", "method": {"name": "r²SCAN", "program": "dft", "known_error": "In our tests on 21 metals, its reflectance near 633 nm missed the measured one by 4 percentage points in the median, but by 19 to 28 in copper, TiN and AuAl₂, and in an earlier test by 38 in VN."}, "notes": ["The spectrum is that of independent particles, without local fields or spin–orbit coupling. The free electrons' damping isn't calculated, but taken as 0.1 eV. The transitions between bands are smeared by 0.1 eV, and their lifetimes, which would smooth peaks and dips, are left out.", "A reflectance is a flat surface's at normal incidence, and the colour is that of its mirror reflection in daylight. They and ε are means over polarisations. The film is free-standing and has that mean ε, and the sunlight is AM1.5G. The sphere is far smaller than the wavelength, and a value for a range is a mean over photon energy.", "r²SCAN misplaces the f levels of La, so the transitions from or to them are unreliable.", "The lowest plasmon is taken as the first energy at which ε₁ rises through zero with an ε₂ under 2, or under 5 if that zero is sharp. The strongest peak of energy loss can lie far higher. Over 8 eV ε₁ often grazes zero, so the plasmon can be many eV wide, and another zero could have counted. Its energy hasn't been tested against measurement."], "structure": {"cell": {"a": 5.577, "b": 4.424, "c": 8.366, "beta": 99.87}, "sites": [["La", "2e", 0.2152, 0.25, 0.433], ["La", "2e", 0.7283, 0.25, 0.9171], ["Ir", "2e", 0.1669, 0.25, 0.7815], ["Si", "2e", 0.6805, 0.25, 0.2735]], "relaxed_in": "r²SCAN", "starting_structure": "a calculated one from the Alexandria database"}, "values": {"unscreened_plasma_energy_of_free_electrons_eV": 2.6, "least_unscreened_plasma_energy_over_polarisations_eV": 1.96, "polarisation_of_plasmon_and_onset": "in the direction in which the crystal conducts best", "lowest_plasmon_eV": 12.41, "interband_onset_eV": null, "reflectance_percent": {"450 nm": 45, "550 nm": 48, "633 nm": 46, "650 nm": 47}, "permittivity_at_633_nm": {"ε1": 4.5, "ε2": 16}, "interband_ε2": {"0.5 eV": 49, "0.75 eV": 29, "1 eV": 25, "1.25 eV": 25, "1.5 eV": 21, "2 eV": 16, "3 eV": 14, "5 eV": 8.6}, "colour_CIELAB": {"L*": 74, "a*": -1, "b*": 2, "C*": 2}, "sunlight_absorbed_by_an_opaque_piece_percent": 49, "daylight_through_a_10_nm_film_percent": 27, "width_of_hyperbolic_range_eV": 0.0, "absorption_of_a_small_sphere_in_water_um2_per_um3": {"400 to 700 nm": 15, "700 to 1350 nm": 6.0}, "mean_interband_ε2_from_800_to_2500_nm": 28}, "ground_state": {"method": "r²SCAN", "program": "dft", "energy_above_hull_meV_per_atom": 61, "magnetic_order": "none"}, "notes_on_the_results": {"notes": ["The free electrons' plasma energy is 2.60 eV (3.3 along b, 2.4 perpendicular to the bc plane and 2.0 along c). The plasmon is given for light polarised in the direction in which the crystal conducts best. That polarisation's ε₁ first rises through zero at 1.06 eV, but with an ε₂ of 20 that is too damped to count as a plasmon. The lowest zero that is sharp, or has little loss, is the plasmon at 12.41 eV.", "For light polarised in the direction in which the crystal conducts best, the ε₂ of the transitions between bands is already over 1 at 0.3 eV, the lowest energy that is looked at, so no onset is given. A clear window, in which it stays under 1 just above the plasmon, is looked for only where the plasmon lies under 5 eV.", "At 633 nm, depending on the polarisation, the reflectance runs from 43 to 50%, a contrast of 7 points.", "The absorption of a small sphere of it in water has no strong, clear peak between 0.5 and 5 eV, but rises to 58 μm² per μm³ by 5 eV. The sphere's plasmon needs ε₁ near −3.5 and a small ε₂.", "From 3.01 eV to 4.82 eV, ε₁ is negative for one polarisation and positive for another, and that is the widest of several such stretches. But to count as hyperbolic it has to be larger in size than ε₂ in both, and no such range is 0.05 eV wide. Within that stretch it comes nearest at 3.20 eV, where ε is −1.4 + 14i at 16° from a and 3.0 + 13i at 25° from c."]}, "run_times": {"this_property": ["r²SCAN single point with independent-particle optics (8 atoms, 280 k-points, 140-point k-mesh for the optics, 159 bands, k·p interpolation between the k-points): 2.3 min on 4 vCPUs (AMD EPYC)."]}}